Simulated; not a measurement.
{"title": "A matched pair for the selective deposition of Mo: MoCp₂H₂, with no inhibitor, on oxidised W and on SiO₂", "precursor": "MoCp₂H₂ [bis(cyclopentadienyl)dihydridomolybdenum]", "co-reactant": "H₂ [hydrogen]", "series": ["Selective deposition: MoCp₂H₂ [bis(cyclopentadienyl)dihydridomolybdenum], with no inhibitor, on two surfaces. The first is each member in turn, and the second is amorphous SiO₂ with 4.1 OH per nm²", "Selective deposition: each precursor, with no inhibitor, on two surfaces. The first is amorphous WO₃ with 4.1 OH per nm² (a model of tungsten's native oxide), and the second is amorphous SiO₂ with 4.1 OH per nm²"], "method": "Plane-wave PAW DFT, on periodic slabs. Learned potentials quenched any glass and proposed the poses and paths, and r²SCAN+rVV10 refined the lowest, so it gives the structures, bond lengths and charges. The other functionals' energies are single points on those structures, with hybrids only where the slab has a gap. A lower pose or path may exist, and only a few sorts of first reaction were searched.", "known_errors": "Such calculations failed our test of whether they predict a measured selectivity. A kinetic rule, which we fixed beforehand, turned their energies into a call of growth on one surface, on the other, or with no selectivity. It was right for 22 of 50 published cases (44%), where always saying “no selectivity” is right for 25. Of the 25 selective cases it got 6 and had 3 backwards, and it called 9 of the other 25 selective. Where all the functionals agreed it was right for 19 of 38. On 24 further cases it got 11, as does that same guess. This tests the slabs, the energies and that rule together, and says nothing of any one energy's accuracy. The simpler comparisons of rates that are given here weren't tested themselves, and neither they nor the methods' agreement should be read as a forecast of whether or where a film grows. Each surface is one small, ideal patch, which is taken to stay as it is. A rate is that of the most reactive site that was found, however scarce, so a face with few such sites can seem as reactive as one with many. Steps, grain boundaries, dirt, later reactions, the precursor's decomposition in the gas and the growth of nuclei are left out, so a ratio of first steps' rates isn't a film's selectivity. This method's transition states missed our check against measurements: r²SCAN+rVV10 put 18 of 19, mostly of small molecules on silicon and metals, lower against the gas than experiments do, and was off by 0.38 eV on average (76% of their mean size, or 3.7 decades in a rate at 250 °C), and rev-vdW-DF2 by 0.30 eV (59%). A second check judged r²SCAN+rVV10's mean errors by pass marks that we fixed beforehand. Its measurements are mostly of small molecules, and its desorptions mostly of weakly bound ones, near 200 K. The 55 free-energy barriers to desorption from metals were 22% off, mostly too high, which passes, but is no better than guessing one value for all (rev-vdW-DF2 was 30% off, mostly too low, and misses). Without Au and Ag r²SCAN+rVV10's error is 32%, which would miss. The 31 on bare oxides and graphite were 18% off, which passes (rev-vdW-DF2 was 29% off, and misses). The 20 prefactors of desorption were 1.5 decades off, mostly too high, which only just passes, but is no better than guessing one value for all. The 16 free-energy barriers to a first reaction on metals were 26% off, mostly too low, which misses (rev-vdW-DF2 was 26% off, mostly too low, and misses). The 14 free-energy barriers to a layer's decomposition on metals were 51% off, mostly too high, which misses, and is no better than guessing one value for all (rev-vdW-DF2 was 50% off, and misses). The worst was four times too high, in a perfect layer that left its fragments no free site, and 3 more layers gave no value. The 10 chances that a precursor reacts at a collision were 4.2 decades off, too high in 8, which misses, and is no better than guessing one value for all (rev-vdW-DF2 was 4.0 decades off, too high in 8, and misses). About half of those references are our estimates from the dose that saturates a face, whereas the calculation is for its best site. The 12 chances that H₂ or CH₄ reacts at a collision with a metal were 1.6 decades off, too high in 12, which passes (rev-vdW-DF2 was 1.0 decades off, too high in 10, and passes). The 43 full layers' densities were 27% off, which misses. On metals the outcome was right for 42 of 43 molecules that react on heating, and 18 of 27 that leave whole, which misses. Another 5 of its slowest cases hadn't ended. No rate was checked for a precursor of Mo, Ru or Hf, on a native oxide, or for any precursor on a layer. The SiO₂ slab isn't in its lowest form. The values here count from the slab as it was prepared, unless they say otherwise.", "definitions": "Energies are electronic ones, in eV, with no zero-point term. A binding energy, a top and a reaction energy count from the surface and the molecule apart, and are negative where they lie lower. A reaction's top is its highest saddle, or what stands in for one, and its products may lie higher still. Its barrier is that top above the whole molecule's bound state, as it's given. No barrier was searched between that state and the gas or a path's start, so the desorption barrier is taken as the binding's size. A reaction's values are those of the site where its path was followed, and its product may lie lower at another. A table of the fastest reaction's rates takes each method's own fastest at each temperature. A star marks what is bound to the surface, and ·H a molecule or ligand that has taken up a hydrogen.", "rates": {"about": "Rates are by transition-state theory, from each named method's energies on r²SCAN+rVV10's structures, with a value for each temperature. The spread is the range of the methods' logarithms. rev-vdW-DF2 and optB88-vdW are close kin, so their agreement shows little. Gases are ideal, with their translation, rigid rotation, symmetry number and spin. Calculated vibrations are r²SCAN+rVV10's harmonic ones, of the whole molecule and of the surface's light atoms that it engages. A small imaginary one counts as real, and any under 50 cm⁻¹ is raised to that. Estimated vibrations come from a rule of ours, which turns a gas's rigid motions into soft vibrations and is fitted to calculated ones, so their prefactors are only typical ones. On 919 calculated states, most of them outside that fit, it misses the free energy's thermal part by 12% on average (about 13-fold in a rate at 280 °C), and by far more with bulky ligands, so it's shifted to match a like calculated state where there is one. Where H₂ meets a precursor's fragment, the estimate for a top or an added product is instead the median of the like calculated ones, which misses those by 7% on average. Every site is taken to cover 0.2 nm², to match the calculated one, to ignore its neighbours and to trap each molecule that strikes it while it's empty. Desorption follows from that by detailed balance. “At once” marks a constant over kT/h, about 10¹³ s⁻¹, where this theory fails and no spread is given. A reaction's rate is how fast an unreacted site is converted for good, if that were its only reaction. A product can fall back until its by-product leaves, or until a further step uses it up, which is assumed to take a second. Only the time that a site spends unreacted is counted, so a rate can exceed that step's. The rate includes the wait for a molecule, so it can't exceed the collisions, and methods that all reach that limit may still differ on the barrier. Tunnelling, other conformers and a weakly bound molecule's free gliding are left out, so the spread isn't the whole error. These are single steps on an ideal face, and not rates of growth.", "celsius": [150, 250, 350], "pressures_Pa": {"precursor": 10, "co-reactant": 100}}, "surfaces": {"oxidised W": {"is": "amorphous WO₃ with 4.1 OH per nm² (a model of tungsten's native oxide)", "note": "This is one patch of 1.5 nm² of one glass, whose sites differ from each other and from other patches'. All of its W is W(VI), where a real native oxide has lower oxides and the metal beneath it, which can take or give electrons.", "slab's_band_edges_from_the_vacuum_eV": {"r²SCAN+rVV10": {"highest_filled": -8.19, "lowest_empty": -5.36}, "HSE06-D3(BJ)": {"highest_filled": -8.97, "lowest_empty": -5.14}}}, "SiO₂": {"is": "amorphous SiO₂ with 4.1 OH per nm²", "note": "This is one patch of 1.5 nm² of one glass, whose sites differ from each other and from other patches'. It has strained small rings, and hollows about 5 Å deep.", "slab's_band_edges_from_the_vacuum_eV": {"r²SCAN+rVV10": {"highest_filled": -8.15, "lowest_empty": -1.93}, "HSE06-D3(BJ)": {"highest_filled": -9.09, "lowest_empty": -1.75}}}}, "precursor_on_the_clean_surfaces": {"oxidised W": {"cell": "1.46 nm², 105 atoms before the gas, 1×1 k-points and 540 eV", "doubts": ["Some of these results are doubtful; see the notes after them."], "whole_molecule": {"held_by": "3 dihydrogen bonds between its H and the face's H", "shortest_distances_Å": {"its H to the face's H": 1.55}, "bader_charge_of_the_bound_molecule_e": 0.22, "binding_energy_eV": {"r²SCAN+rVV10": -1.35, "rev-vdW-DF2": -1.22, "optB88-vdW": -1.48, "HSE06-D3(BJ)": -1.37, "spread": "0.26 eV (19%)"}, "vibrations": "calculated", "desorption": {"log10_prefactor_per_second_at_250_C": 17.6, "log10_rate_constant_per_second": {"r²SCAN+rVV10": [3.1, 5.9, 7.8], "rev-vdW-DF2": [4.7, 7.2, 8.8], "optB88-vdW": [1.5, 4.6, 6.7], "HSE06-D3(BJ)": [2.9, 5.7, 7.6], "spread": [3.2, 2.6, 2.1]}}}, "fastest_reaction_by_r²SCAN+rVV10_at_250_C": {"equation": "O–H* + MoCp₂H₂ → O–MoH₂(C₅H₅)* + CpH", "sort": "exchange of its C₅H₅ with the face's O–H", "lengths_at_its_top_Å": {"O–H, parting": 2.07, "H–C, forming": 1.11, "Mo–O, forming": 3.01}, "barrier_eV": {"r²SCAN+rVV10": 0.96, "rev-vdW-DF2": 0.9, "optB88-vdW": 0.87, "HSE06-D3(BJ)": 0.91, "spread": "0.09 eV (9%)"}, "reaction_energy_with_the_by_product_in_the_gas_eV": {"r²SCAN+rVV10": 0.59, "rev-vdW-DF2": 0.58, "optB88-vdW": 0.33, "HSE06-D3(BJ)": 0.61, "spread": "0.28 eV (47%)"}, "desorption_barrier_of_the_by_product_eV": {"r²SCAN+rVV10": 1.36, "rev-vdW-DF2": 1.22, "optB88-vdW": 1.27, "HSE06-D3(BJ)": 1.39, "spread": "0.17 eV (12%)"}, "vibrations": "calculated", "log10_prefactor_per_second_at_250_C": 12.3}, "log10_rate_of_the_fastest_reaction_per_site_per_second": {"r²SCAN+rVV10": [-3.5, -1.2, -0.3], "rev-vdW-DF2": [-2.5, -1.1, -0.3], "optB88-vdW": [-2.1, 1.2, 1.7], "HSE06-D3(BJ)": [-4.1, -1.4, -0.5], "spread": [2.0, 2.6, 2.2]}, "other_reactions": [{"equation": "MoCp₂H₂ → MoH(C₅H₅)₂* + H*", "doubts": ["Some of these results are doubtful; see the notes after them."], "r²SCAN+rVV10": {"reaction_energy_eV": -0.6}, "notes_on_the_results": {"doubts": ["At 250 °C its product mostly falls back.", "Its saddle is DFT's version of a proposed path's top, and wasn't joined to the reactants and the product, so a higher one may lie on the way."]}}, {"equation": "O–H* + MoCp₂H₂ → O–MoH(C₅H₅)₂* + H₂", "doubts": ["Some of these results are doubtful; see the notes after them."], "r²SCAN+rVV10": {"reaction_energy_with_the_by_product_in_the_gas_eV": -1.11}, "notes_on_the_results": {"doubts": ["Its top is a constrained structure, and no saddle."]}}], "notes_on_the_results": {"doubts": ["D3's coefficients for W switch near these structures, by a step of about 0.13 eV for each such atom, so HSE06-D3(BJ)'s values are less sure."]}}, "SiO₂": {"cell": "1.45 nm², 101 atoms before the gas, 1×1 k-points and 540 eV", "whole_molecule": {"held_by": "3 dihydrogen bonds between its H and the face's H", "shortest_distances_Å": {"its H to the face's H": 1.71}, "bader_charge_of_the_bound_molecule_e": 0.11, "binding_energy_eV": {"r²SCAN+rVV10": -1.25, "rev-vdW-DF2": -1.16, "optB88-vdW": -1.42, "HSE06-D3(BJ)": -1.36, "ωB97M-V": -1.31, "spread": "0.26 eV (21%)"}, "vibrations": "calculated", "desorption": {"log10_prefactor_per_second_at_250_C": 17.3, "log10_rate_constant_per_second": {"r²SCAN+rVV10": [3.9, 6.5, 8.2], "rev-vdW-DF2": [5.0, 7.4, 9.0], "optB88-vdW": [1.9, 4.9, 6.9], "HSE06-D3(BJ)": [2.5, 5.4, 7.3], "ωB97M-V": [3.2, 5.9, 7.7], "spread": [3.1, 2.5, 2.1]}}}, "fastest_reaction_by_r²SCAN+rVV10_at_250_C": {"equation": "O–H* + MoCp₂H₂ → O–MoH(C₅H₅)₂* + H₂", "doubts": ["Some of these results are doubtful; see the notes after them."], "sort": "exchange of its H with the face's O–H", "lengths_at_its_top_Å": {"O–H, parting": 2.14, "Mo–H, parting": 2.48, "H–H, forming": 0.76, "Mo–O, forming": 2.92}, "barrier_eV": {"r²SCAN+rVV10": 1.46, "rev-vdW-DF2": 1.37, "optB88-vdW": 1.24, "HSE06-D3(BJ)": 1.62, "ωB97M-V": 1.51, "spread": "0.38 eV (26%)"}, "reaction_energy_with_the_by_product_in_the_gas_eV": {"r²SCAN+rVV10": -0.87, "rev-vdW-DF2": -0.86, "optB88-vdW": -1.23, "HSE06-D3(BJ)": -0.81, "ωB97M-V": -0.92, "spread": "0.42 eV (48%)"}, "desorption_barrier_of_the_by_product_eV": {"r²SCAN+rVV10": 0.06, "rev-vdW-DF2": 0.06, "optB88-vdW": 0.08, "HSE06-D3(BJ)": 0.08, "ωB97M-V": 0.08, "spread": "0.02 eV"}, "vibrations": "calculated", "log10_prefactor_per_second_at_250_C": 13.0, "notes_on_the_results": {"doubts": ["Bonds changed as its surface was relaxed, so that may differ from its description."]}}, "log10_rate_of_the_fastest_reaction_per_site_per_second": {"r²SCAN+rVV10": [-3.8, -2.7, -2.3], "rev-vdW-DF2": [-3.3, -2.7, -2.3], "optB88-vdW": [-1.0, 0.9, 0.8], "HSE06-D3(BJ)": [-5.5, -3.2, -2.7], "ωB97M-V": [-4.3, -2.7, -2.3], "spread": [4.5, 4.1, 3.5]}, "other_reactions": [{"equation": "O–H* + MoCp₂H₂ → O–MoH₂(C₅H₅)* + CpH", "r²SCAN+rVV10": {"reaction_energy_with_the_by_product_in_the_gas_eV": 1.22}}]}}, "co_reactant_on_the_clean_surface": {"oxidised W": {"cell": "1.46 nm², 105 atoms before the gas, 1×1 k-points and 540 eV", "doubts": ["Some of these results are doubtful; see the notes after them."], "whole_molecule": {"held_by": "no bond or hydrogen bond, going by distances", "shortest_distances_Å": {"its H to the face's H": 2.03}, "bader_charge_of_the_bound_molecule_e": 0.01, "binding_energy_eV": {"r²SCAN+rVV10": -0.1, "rev-vdW-DF2": -0.09, "optB88-vdW": -0.11, "HSE06-D3(BJ)": -0.12, "ωB97M-V": -0.1, "spread": "0.03 eV (30%)"}, "vibrations": "calculated", "desorption": {"log10_rate_constant_per_second": {"r²SCAN+rVV10": ["at once", "at once", "at once"], "rev-vdW-DF2": ["at once", "at once", "at once"], "optB88-vdW": ["at once", "at once", "at once"], "HSE06-D3(BJ)": [12.9, 13.0, 13.0], "ωB97M-V": ["at once", "at once", "at once"]}}}, "fastest_reaction_by_r²SCAN+rVV10_at_250_C": {"equation": "OH* + H₂ → H* + H₂O", "doubts": ["Some of these results are doubtful; see the notes after them."], "sort": "condensation of its H–H with the face's O–H group", "lengths_at_its_top_Å": {"H–H, parting": 0.91, "H–O, forming": 1.34, "W–H, forming": 1.92}, "barrier_eV": {"rev-vdW-DF2": 1.65, "optB88-vdW": 1.72, "HSE06-D3(BJ)": 1.66, "ωB97M-V": 1.85}, "top_eV": {"rev-vdW-DF2": 1.56, "optB88-vdW": 1.61, "HSE06-D3(BJ)": 1.53, "ωB97M-V": 1.75}, "reaction_energy_with_the_by_product_in_the_gas_eV": {"r²SCAN+rVV10": 1.24, "rev-vdW-DF2": 1.17, "optB88-vdW": 1.23, "HSE06-D3(BJ)": 0.98, "ωB97M-V": 1.02, "spread": "0.26 eV (21%)"}, "vibrations": "calculated and estimated", "notes_on_the_results": {"doubts": ["A constrained structure stands in for its transition state, so its rate is rough."]}}, "other_reactions": [{"equation": "H₂ → H* + H*", "r²SCAN+rVV10": {"top_eV": 1.65, "reaction_energy_eV": 0.95}, "notes_on_the_results": {"doubts": ["At 250 °C its product mostly falls back."]}}], "notes_on_the_results": {"doubts": ["D3's coefficients for W switch near these structures, by a step of about 0.12 eV for each such atom, so HSE06-D3(BJ)'s values are less sure."]}}}, "co_reactant_on_what_the_precursor_leaves_at_250_C": {"oxidised W": {"the_fragment": "It's the product of O–H* + MoCp₂H₂ → O–MoH₂(C₅H₅)* + CpH. The fragment is taken as given. By r²SCAN+rVV10 at 250 °C and 10 Pa it forms at 10^-1.2 s⁻¹ for each site. An atom that is called the face's may be the fragment's.", "cell": "1.46 nm², 117 atoms before the gas, 1×1 k-points and 540 eV", "doubts": ["Some of these results are doubtful; see the notes after them."], "whole_molecule": {"held_by": "2 bonds between its H and the face's Mo", "shortest_distances_Å": {"its H to the face's Mo": 1.72}, "its_most_stretched_bond": "H–H, by 31%", "bader_charge_of_the_bound_molecule_e": -0.11, "binding_energy_eV": {"r²SCAN+rVV10": -0.52, "rev-vdW-DF2": -0.39, "optB88-vdW": -0.37, "HSE06-D3(BJ)": -0.59, "spread": "0.22 eV (42%)"}, "vibrations": "calculated", "desorption": {"log10_prefactor_per_second_at_250_C": 15.8, "log10_rate_constant_per_second": {"r²SCAN+rVV10": [11.6, 12.3], "rev-vdW-DF2": [12.2, 12.8, "at once"], "optB88-vdW": [12.4, "at once", "at once"], "HSE06-D3(BJ)": [9.8, 10.9, 11.7]}}}, "fastest_reaction_by_r²SCAN+rVV10_at_250_C": {"equation": "MoH₂(C₅H₅)* + H₂ → MoH₃(C₅H₅)* + H*, with that H on an atom that held the fragment", "doubts": ["Some of these results are doubtful; see the notes after them."], "sort": "scission of its H–H bond across the fragment's bond to the face", "lengths_at_its_top_Å": {"H–H, parting": 1.02, "H–O, forming": 1.26, "Mo–H, forming": 1.82}, "bader_charge_of_the_gas's_atoms_at_its_end_e": 0.42, "barrier_eV": {"r²SCAN+rVV10": 1.18, "rev-vdW-DF2": 1.17, "optB88-vdW": 1.17, "HSE06-D3(BJ)": 1.25, "spread": "0.08 eV (7%)"}, "top_eV": {"r²SCAN+rVV10": 0.66, "rev-vdW-DF2": 0.78, "optB88-vdW": 0.8, "HSE06-D3(BJ)": 0.66, "spread": "0.14 eV (21%)"}, "reaction_energy_eV": {"r²SCAN+rVV10": -0.46, "rev-vdW-DF2": -0.21, "optB88-vdW": -0.19, "HSE06-D3(BJ)": -0.63, "spread": "0.44 eV (96%)"}, "vibrations": "calculated", "log10_prefactor_per_second_at_250_C": 13.1, "notes_on_the_results": {"doubts": ["By r²SCAN+rVV10 at 250 °C its product mostly falls back, so its rate rests on the assumed further step, and would be higher if that is quicker.", "Its saddle is DFT's version of a proposed path's top, and wasn't joined to the reactants and the product, so a higher one may lie on the way.", "Its reaction energy is that of a lower form of the product, to which no way was calculated."]}}, "log10_rate_of_the_fastest_reaction_per_site_per_second": {"r²SCAN+rVV10": [-6.4, -7.0, -7.4], "rev-vdW-DF2": [-9.4, -9.4, -9.4], "optB88-vdW": [-9.7, -9.6, -9.6], "HSE06-D3(BJ)": [-5.2, -5.4, -6.0], "spread": [4.5, 4.2, 3.6]}, "other_reactions": [{"equation": "MoH₂(C₅H₅)* + H₂ → MoH₃* + CpH", "r²SCAN+rVV10": {"reaction_energy_with_the_by_product_in_the_gas_eV": 1.83}, "notes_on_the_results": {"doubts": ["No path was found."]}}], "notes_on_the_results": {"doubts": ["The bound molecule has a bond far longer than in the gas (H–H, by 31%), so it's only loosely called whole.", "D3's coefficients for W switch near these structures, by a step of about 0.13 eV for each such atom, so HSE06-D3(BJ)'s values are less sure."]}}, "SiO₂": {"the_fragment": "It's the product of O–H* + MoCp₂H₂ → O–MoH(C₅H₅)₂* + H₂. The fragment is taken as given. By r²SCAN+rVV10 at 250 °C and 10 Pa it forms at 10^-2.7 s⁻¹ for each site. That first reaction has doubts of its own. An atom that is called the face's may be the fragment's.", "cell": "1.45 nm², 122 atoms before the gas, 1×1 k-points and 540 eV", "whole_molecule": {"held_by": "no bond or hydrogen bond, going by distances", "shortest_distances_Å": {"its H to the face's H": 2.27}, "bader_charge_of_the_bound_molecule_e": 0.0, "binding_energy_eV": {"r²SCAN+rVV10": -0.14, "rev-vdW-DF2": -0.14, "optB88-vdW": -0.16, "HSE06-D3(BJ)": -0.17, "ωB97M-V": -0.14, "spread": "0.03 eV (21%)"}, "vibrations": "calculated", "desorption": {"log10_prefactor_per_second_at_250_C": 13.1, "log10_rate_constant_per_second": {"r²SCAN+rVV10": [12.6, 12.7, 12.7], "rev-vdW-DF2": [12.5, 12.6, 12.7], "optB88-vdW": [12.3, 12.5, 12.6], "HSE06-D3(BJ)": [12.2, 12.4, 12.5], "ωB97M-V": [12.5, 12.6, 12.7], "spread": [0.4, 0.3, 0.2]}}}, "fastest_reaction_by_r²SCAN+rVV10_at_250_C": {"equation": "MoH(C₅H₅)₂* + H₂ → MoH₂(C₅H₅)₂* + H*, with that H on an atom that held the fragment, and then MoC₁₀H₁₂ leaves to the gas", "doubts": ["Its top is the highest structure on the lowest way through all that DFT's search calculated, and may be no true saddle.", "Some of these results are doubtful; see the notes after them."], "sort": "scission of its H–H bond across the fragment's bond to the face", "lengths_at_its_top_Å": {"H–H, parting": 0.76, "H–O, forming": 2.15, "Mo–H, forming": 2.48}, "barrier_eV": {"r²SCAN+rVV10": 1.22, "rev-vdW-DF2": 1.21, "optB88-vdW": 1.22, "HSE06-D3(BJ)": 1.23, "ωB97M-V": 1.26, "spread": "0.05 eV (4%)"}, "top_eV": {"r²SCAN+rVV10": 1.08, "rev-vdW-DF2": 1.07, "optB88-vdW": 1.06, "HSE06-D3(BJ)": 1.07, "ωB97M-V": 1.12, "spread": "0.06 eV (6%)"}, "reaction_energy_with_the_by_product_in_the_gas_eV": {"r²SCAN+rVV10": 0.87, "rev-vdW-DF2": 0.86, "optB88-vdW": 1.23, "HSE06-D3(BJ)": 0.81, "ωB97M-V": 0.92, "spread": "0.42 eV (48%)"}, "desorption_barrier_of_the_by_product_eV": {"r²SCAN+rVV10": 1.19, "rev-vdW-DF2": 1.1, "optB88-vdW": 1.38, "HSE06-D3(BJ)": 1.29, "ωB97M-V": 1.21, "spread": "0.28 eV (24%)"}, "vibrations": "calculated", "log10_prefactor_per_second_at_250_C": 11.6, "notes_on_the_results": {"doubts": ["An approximate top stands in for its transition state, so its rate is rough.", "Its by-product was taken away and the rest relaxed. A short scan of any bond that held it met nothing harder than the reaction itself, but no saddle was searched for, so the rate is an upper limit."]}}, "log10_rate_of_the_fastest_reaction_per_site_per_second": {"r²SCAN+rVV10": [-9.2, -6.6, -4.8], "rev-vdW-DF2": [-9.0, -6.5, -4.7], "optB88-vdW": [-8.9, -6.4, -4.6], "HSE06-D3(BJ)": [-9.0, -6.4, -4.7], "ωB97M-V": [-9.7, -7.0, -5.1], "spread": [0.8, 0.6, 0.5]}, "other_reactions": [{"equation": "MoH(C₅H₅)₂* + H₂ → MoH₂(C₅H₅)* + CpH", "doubts": ["Some of these results are doubtful; see the notes after them."], "r²SCAN+rVV10": {"top_eV": 1.73, "reaction_energy_with_the_by_product_in_the_gas_eV": 2.04}, "notes_on_the_results": {"doubts": ["Its top is a constrained structure, and no saddle."]}}]}}, "comparison": {"about": "These are calculated steps on ideal slabs, and no forecast of whether or where a film grows, even where the methods agree. A rule that we built on such steps called 22 of 50 published cases of selective deposition rightly (44%), where always saying “no selectivity” gets 25. What follows comes from the same states as the rates above. The precursor's uptake is how often an empty site gains it for at least a second. Where the bound molecule stays that long, every collision is assumed to count, less any that a calculated saddle before that state turns back. Otherwise it's the collisions times the chance of its likeliest reaction that leaves its central atom there. It has a range where a product can fall back or carry that atom off, or where the whole molecule, if it ignored its neighbours, would fill most sites but leaves within a second, as the further step that uses that state up takes a second or no time. Where r²SCAN+rVV10 has a by-product leave within that second, its calculated exit is the further step, and gives no range.", "log10_of_the_precursor's_uptake_on_oxidised W_over_that_on_SiO₂": {"r²SCAN+rVV10": ["-6.6 to 7.5", 1.6, 2.0], "rev-vdW-DF2": ["-2.1 to 0.9", 1.6, 2.0], "optB88-vdW": ["-3.6 to 2.9", 0.4, 1.0], "HSE06-D3(BJ)": ["-7.0 to 8.0", 1.7, 2.1], "spread": [7.1, 1.3, 1.1]}, "at_250_C": "By r²SCAN+rVV10, on oxidised W the precursor is taken up by reacting (O–H* + MoCp₂H₂ → O–MoH₂(C₅H₅)* + CpH), at about 10^-1 s⁻¹. On SiO₂ the precursor is taken up by reacting (O–H* + MoCp₂H₂ → O–MoH(C₅H₅)₂* + H₂), at about 10^-3 s⁻¹. Its calculated uptake is at least tenfold faster on oxidised W by r²SCAN+rVV10, rev-vdW-DF2 and HSE06-D3(BJ), but within tenfold on the two by optB88-vdW. It's over 1 s⁻¹ on both by optB88-vdW."}}